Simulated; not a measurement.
{"formula": "SrAu2Al4", "space_group": "Pnma", "property": "relaxed structure and formation energy", "method": {"name": "r²SCAN", "program": "our DFT code", "known_error": "On alloys and other crystals with few anions or none in our tests, it missed measured formation enthalpies by 0.05 eV per atom and volumes by 1.5% on average. Its competing phases and elements may have used any of our builds. Put on one zero, their energies agreed within 0.13 meV per atom in nine of ten, but about one magnetic run in fifty ended in another state."}, "notes": ["A learned potential took the relaxation's first steps, and DFT finished it. No distortion of lower symmetry was looked for, except any that an order of spins or orbitals brings, so the crystal may be unstable against one.", "The values with spin–orbit coupling rest on a further run, with no atom moved. All the others leave it out. In our tests on six compounds, our DFT code and VASP differed by 0.01 eV per atom on average in the coupling's effect on the formation energy.", "The hull is built from a list of measured and predicted phases of these elements, in the same method. Most of those were relaxed by a learned potential and then loosely by DFT, which in a few left the potential's cell as it was.", "In our tests the cohesive energies of 22 transition metals missed by 0.4 eV per atom on average, and a compound carries its elements' errors in proportion.", "The states at the Fermi level are averaged over about 0.1 eV.", "A label such as Au1 counts that element's sites, in the structure's order.", "The formation energy is relative to fcc Sr (ferromagnetic in r²SCAN, unlike the real metal; the moments lower that metal by about 8 meV per Sr atom), fcc Au and fcc Al.", "Our list of phases has no other structure of this formula, so none was compared."], "values": {"formation_energy_eV_per_atom": -0.56, "energy_above_hull_meV_per_atom": 9, "cohesive_energy_eV_per_atom": 3.85, "band_gap_eV": 0.0, "states_at_fermi_level_per_eV_per_atom": 0.28, "unenhanced_sommerfeld_coefficient_mJ_per_K2_per_mol_of_atoms": 0.67, "density_g_per_cm3": 7.0, "volume_Å3_per_atom": 19.97, "magnetic_order": "none", "formation_energy_with_spin_orbit_eV_per_atom": -0.589, "band_gap_with_spin_orbit_eV": 0.0, "states_at_fermi_level_with_spin_orbit_per_eV_per_atom": 0.29, "dimensions_of_bonding": 3, "is_polar": false, "nearest_neighbours_Å": {"Au–Al": 2.52, "Sr–Al": 3.35}, "neighbours": {"Sr": "10 Al at 3.35 to 3.65 Å and 5 Au (2 at 3.38, 2 at 3.42 and 1 at 3.66 Å)", "Au1": "7 Al at 2.52 to 2.71 Å and 2 Sr at 3.38 Å", "Au2": "7 Al at 2.59 to 2.86 Å, 3 Sr (2 at 3.42 and 1 at 3.66 Å) and 2 Au at 3.67 Å", "Al1": "4 Au (1 at 2.52, 2 at 2.68 and 1 at 2.72 Å), 7 Al at 2.82 to 3.27 Å and 1 Sr at 3.62 Å", "Al2": "3 Au (1 at 2.59 and 2 at 2.64 Å), 6 Al at 2.75 to 3.27 Å and 3 Sr (2 at 3.37 and 1 at 3.65 Å)", "Al3": "4 Au (1 at 2.59, 1 at 2.68 and 2 at 2.71 Å), 5 Al (1 at 2.83, 2 at 2.97 and 2 at 3.02 Å) and 3 Sr (2 at 3.52 and 1 at 3.65 Å)", "Al4": "3 Au (2 at 2.59 and 1 at 2.86 Å), 4 Al (1 at 2.75, 2 at 2.82 and 1 at 2.85 Å) and 3 Sr (2 at 3.35 and 1 at 3.46 Å)"}, "lowest_mixture_of_other_formulas": [{"formula": "Sr4Au9Al13", "space_group": "P-6m2", "share_of_atoms": 0.413, "formation_energy_eV_per_atom": -0.638, "structure_is_by_analogy": true}, {"formula": "SrAuAl3", "space_group": "I4mm", "share_of_atoms": 0.397, "formation_energy_eV_per_atom": -0.539, "structure_is_by_analogy": true}, {"formula": "AuAl2", "space_group": "Fm-3m", "share_of_atoms": 0.191, "formation_energy_eV_per_atom": -0.483, "structure_is_from": "the Materials Project"}], "energy_above_that_mixture_meV_per_atom": 9}, "structure": {"cell": {"a": 17.598, "b": 4.28, "c": 7.422}, "sites": [["Sr", "4c", 0.1143, 0.25, 0.01], ["Au", "4c", 0.2371, 0.25, 0.535], ["Au", "4c", 0.4606, 0.25, 0.8224], ["Al", "4c", 0.0948, 0.25, 0.4954], ["Al", "4c", 0.3016, 0.25, 0.2209], ["Al", "4c", 0.3087, 0.25, 0.8395], ["Al", "4c", 0.4576, 0.25, 0.2083]], "relaxed_in": "r²SCAN", "before_relaxation": {"source": "a calculated one from the Alexandria database", "space_group": "Pnma", "cell": {"a": 17.686, "b": 4.317, "c": 7.468}, "sites": [["Sr", "4c", 0.1147, 0.25, 0.0096], ["Au", "4c", 0.2365, 0.25, 0.5349], ["Au", "4c", 0.4607, 0.25, 0.8184], ["Al", "4c", 0.0934, 0.25, 0.4942], ["Al", "4c", 0.3021, 0.25, 0.2213], ["Al", "4c", 0.3094, 0.25, 0.838], ["Al", "4c", 0.4573, 0.25, 0.2135]]}}, "notes_on_the_results": {"notes": ["No moments survive from a start with parallel spins."]}, "run_times": {"relaxation_and_ground_state": ["The learned potential PET-MAD, first guess at the structure, which DFT may not use (28 atoms): 17 s on 4 vCPUs (AMD EPYC).", "Our DFT code, r²SCAN single point (28 atoms, 16 k-points, spin-polarised): 53 s on 4 vCPUs (Intel Xeon).", "Our DFT code, r²SCAN single point, 3 runs (28 atoms): from 17 s (56 k-points, light settings) to 49 s (160 k-points) on 16 vCPUs (Intel Xeon), summing to 88 s.", "Our DFT code, r²SCAN relaxation, 2 runs (28 atoms, 5 steps): 37 s (80 k-points) and 61 s (160 k-points) on 16 vCPUs (Intel Xeon).", "Our DFT code, r²SCAN single point with band energies (28 atoms, 100 k-points, bands at 110 k-points): 47 s on 16 vCPUs (Intel Xeon).", "Our DFT code, r²SCAN single point with density of states (28 atoms, 32 k-points, 256-point k-mesh for the density of states): 47 s on 16 vCPUs (Intel Xeon).", "Our DFT code, r²SCAN+SOC single point with density of states (28 atoms, 32 k-points, 256-point k-mesh for the density of states): 1.9 min on 16 vCPUs (Intel Xeon).", "Together these used 1.8 vCPU-hours."]}}